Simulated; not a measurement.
{"formula": "SrRuO3", "space_group": "I4/mcm", "property": "surface energy and work function", "of": {"face": "(1 1 0)", "terminations": ["Sr2O2, with O at 1.61 Å beneath it as cut", "O, with Ru2O2 at 0.34 Å beneath it as cut"]}, "method": {"name": "r²SCAN on a slab", "program": "dft", "known_error": "In our r²SCAN tests on four faces of Fe and Ni, work functions were 0.25 to 1.0 eV too low, and Fe's mean surface energy matched measurement; other magnets' are untested."}, "notes": ["The slab was started in the crystal's magnetic order, and no other was tried at the face.", "The surface stress is rough: in our test on one face of a metal, it went from 0.8 to 1.9 N/m with the mesh and the thickness.", "The moments are sizes, for each element's outermost atoms, however deep those lie. Each is within a sphere whose radius is about 0.4 of its atom's shortest bond, so a change in that bond at the face changes the value by that alone.", "The cut breaks 25.7 Sr–O (2.56 to 3.04 Å) and 6.4 Ru–O (1.98 Å) bonds per nm², for the two new faces together.", "The slab's two sides differ, so its energy and stress are their means, and any pair of numbers is in the order of the terminations.", "The slab is bare and stoichiometric. A learned potential (PET-OMat) chose its cut and starting positions, from which r²SCAN relaxed it, with its middle held. A reconstruction may have been missed, and no other thickness was tried.", "The remaining notes are on the crystal's structure and ground state.", "A real form can lie above another if it is made at high pressure or temperature. DFT can also misrank two forms, as r²SCAN puts rutile above anatase, and hcp Co above bcc.", "Without a U, r²SCAN can turn an insulating oxide or halide with moments into a metal.", "r²SCAN can give a metal moments that are too large, or that the real one lacks, and can choose the wrong order."], "caution": "The crystal's structure or ground state is in some doubt; see the notes after the results.", "structure": {"cell": {"a": 5.519, "c": 7.965}, "sites": [["Sr", "4b", 0, 0.5, 0.25], ["Ru", "4c", 0, 0, 0], ["O", "4a", 0, 0, 0.25], ["O", "8h", 0.2059, 0.7059, 0]], "relaxed_in": "r²SCAN", "starting_structure": "a calculated one from the Materials Project", "slab": {"atoms": 30, "thickness_A": 11.7, "surface_cell": {"a": 5.58, "b": 5.58, "gamma": 91.2}}}, "values": {"mean_surface_energy_J_per_m2": 1.33, "work_function_eV": [2.2, 4.76], "mean_tensile_surface_stress_averaged_over_directions_N_per_m": 2.0, "outer_atoms_move_out_from_slab_middle_A": [{"Sr": -0.19, "O": 0.06}, {"O": -0.05}], "moment_within_spheres_of_topmost_atoms_μB": [{"Ru": 1.09}, {"Ru": 1.05}], "their_moment_within_spheres_in_the_crystal_μB": [{"Ru": 1.12}, {"Ru": 1.12}]}, "measured": ["Measured on SrRuO3 (perovskite, Pnma): work function 5.2 eV.", "Measured on SrRuO3 (Pnma): work function 5.3 eV (approximate value).", "Measured on SrRuO3 (Pnma): work function 5.3 eV."], "ground_state": {"method": "r²SCAN", "program": "dft", "energy_above_hull_meV_per_atom": 6, "magnetic_order": "ferromagnetic"}, "notes_on_the_results": {"notes": ["The remaining notes are on the crystal's structure and ground state.", "The crystal lies 6 meV per atom above another structure of this formula, one from the Materials Project in space group Pnma.", "The Ru ions lie on a symmetry axis and, by a rough count from the net moment, may have their d level partly filled, and no run started from a Jahn–Teller distortion that alternates from ion to ion. So r²SCAN could have missed a gap that needs such a distortion, or an order of the orbitals or charges.", "The ground state leaves out spin–orbit coupling, which is strong on Ru, and can change or remove the moments, and with them the order and any gap."]}, "run_times": {"this_property": ["The learned potential PET-OMat, first guess at the structure, which DFT may not use (10 atoms): 9 s on 4 vCPUs (AMD EPYC).", "The learned potential PET-OMat, screening and relaxations of candidate slabs, 3 runs (at most 96 atoms): from 69 s (1 face) to 3.3 min (12 faces) on 16 vCPUs (AMD EPYC), summing to 6.0 min.", "r²SCAN relaxation in a fixed cell, 5 runs (spin-polarised, cell with vacuum): from 41 s (30 atoms, 49 k-points, 6 steps) to 3.2 min (60 atoms, 28 k-points, 8 steps) on 16 vCPUs, summing to 10 min.", "r²SCAN single point, 10 runs (spin-polarised): from 31 s (10 atoms, 1,700 k-points) to 4.8 min (60 atoms, 60 k-points, cell with vacuum) on 16 vCPUs (AMD EPYC), summing to 19 min.", "Together these used 9.4 vCPU-hours.", "These runs were for 5 cuts of its faces together."]}}